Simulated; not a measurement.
{"material": "amorphous Zn₀.₈Si₀.₂O₀.₇₃N₀.₃₁ on GaN", "family": "amorphous insulators on GaN and silicon carbide", "design": {"channel": "GaN", "host": "Zn", "guest": "Si", "share": 0.2, "nitrogen": 0.3}, "what": "one cell of amorphous Zn₀.₈Si₀.₂O₀.₇₃N₀.₃₁", "formula": "Zn56N22O51Si14", "method": "Quenched from the melt with the learned potential PET-MAD, which also gave the vibrations, and relaxed with its cell in r²SCAN (our DFT code). The gap with vibrations is from one snapshot, so its difference from the gap at rest is noisy. A gap is at Γ. It passes over one filled level for every 20 anions, and up to as many empty ones that are spread over fewer than ten atoms. The optical permittivity is from r²SCAN in VASP.", "check_against_measurements": {"summary": "Barriers for holes were compared with 18 photoemission values from three groups, mostly of simple oxides on GaN. A change of insulator within one group's values was 0.63 eV off, against 1.03 eV for predicting no change, but among the metal oxides alone it was hardly better than predicting no change. Barriers for electrons failed the same check (1.6 eV off, no better than no change), and oxynitrides, the interface's own dipole and the other properties are unchecked.", "properties": {"barrier for holes": {"bar": "missed, with an error in a change of 0.63 eV, where 0.5 was allowed and predicting no change gives 1.03", "least_change_taken_as_resolved": "0.65 eV"}}, "failed": {"barrier for electrons": "an error in a change of 1.63 eV, against a bar of 0.50 and 1.60 for predicting no change"}}, "known_limit": "Against 12 measured cases on GaN and SiC, ten of this method's conduction edges were within about 0.8 eV, as often high as low. MgO's was about 3 eV too low, and that of an oxide of Al and Ti 1.5 eV too high. So a change in the barrier for electrons between insulators was no better than predicting none.", "caveats": ["By our own rule, a cell is partly crystallised if its cations' strongest Bragg peak is over half a perfect crystal's. Glassy ones have 0.15 to 0.4 of it, and some lie between.", "The hybrid's gaps of these glasses can miss those of real films by about 2 eV either way. Silica's is 9.9 eV against a measured 8.9 (Afanas'ev and Stesmans, 2000), and MgO's barriers on GaN are 2.3 eV for holes and 0.1 for electrons, against a measured 1.2 and 2.8 (Supardan and colleagues, 2019)."], "quench_ps": 15.0, "partly_crystallised": false, "density_g_cm3": 4.381, "optical_permittivity_zz": 3.782, "gap_ev": {"r2scan": 1.622, "hse06": 2.614, "dielectric_dependent_pbe0": 3.454, "dielectric_dependent_pbe0_with_vibrations": 3.324}, "cations": {"Si": {"anions_around": 4.0, "median_bond_angstrom": 1.66}, "Zn": {"anions_around": 3.518, "median_bond_angstrom": 1.967}}, "largest_force_left_ev_angstrom": 0.021, "structure_from_learned_potential": {"lattice_angstrom": [[12.534, 0.0, 0.0], [0.0, 12.534, 0.0], [0.0, 0.0, 12.534]], "sites_fractional": [["N", 0.9041, 0.5479, 0.2746], ["O", 0.6851, 0.7172, 0.7235], ["O", 0.5981, 0.2447, 0.5361], ["Si", 0.6922, 0.3729, 0.1205], ["N", 0.3438, 0.0496, 0.7979], ["O", 0.2694, 0.0665, 0.1969], ["Si", 0.5455, 0.9303, 0.1943], ["O", 0.0517, 0.4478, 0.0896], ["O", 0.8442, 0.3462, 0.7072], ["Si", 0.2823, 0.9988, 0.9071], ["N", 0.9003, 0.529, 0.8756], ["N", 0.7203, 0.1202, 0.708], ["O", 0.3274, 0.9082, 0.5582], ["Zn", 0.6997, 0.8193, 0.6014], ["O", 0.5942, 0.9491, 0.8538], ["O", 0.0683, 0.6581, 0.9515], ["Zn", 0.7039, 0.3526, 0.7656], ["Zn", 0.4602, 0.9572, 0.7777], ["Zn", 0.7795, 0.7688, 0.0006], ["Zn", 0.2801, 0.1739, 0.0909], ["O", 0.4317, 0.9322, 0.2523], ["Zn", 0.5375, 0.5468, 0.2372], ["Si", 0.9131, 0.6629, 0.2001], ["Zn", 0.8909, 0.2114, 0.0442], ["Zn", 0.4749, 0.3747, 0.7594], ["N", 0.0987, 0.9443, 0.5189], ["O", 0.3338, 0.5516, 0.4525], ["N", 0.5788, 0.0466, 0.125], ["Zn", 0.0962, 0.1696, 0.6704], ["Si", 0.4642, 0.5616, 0.4586], ["Zn", 0.597, 0.7887, 0.8316], ["N", 0.4769, 0.6348, 0.1159], ["Si", 0.229, 0.9859, 0.5232], ["N", 0.8736, 0.6339, 0.0697], ["Zn", 0.1058, 0.2845, 0.303], ["Zn", 0.8968, 0.1256, 0.2919], ["Zn", 0.7788, 0.4901, 0.9435], ["Zn", 0.9076, 0.4687, 0.1372], ["O", 0.3521, 0.2722, 0.4128], ["Zn", 0.7877, 0.473, 0.3328], ["Zn", 0.3006, 0.7669, 0.7942], ["Zn", 0.886, 0.7601, 0.7415], ["O", 0.1035, 0.8872, 0.2846], ["Si", 0.3095, 0.1387, 0.7043], ["N", 0.2124, 0.235, 0.7471], ["O", 0.2671, 0.6207, 0.8406], ["Zn", 0.2555, 0.4503, 0.2334], ["Si", 0.5738, 0.718, 0.0806], ["Zn", 0.0248, 0.1078, 0.4761], ["O", 0.1859, 0.362, 0.5744], ["Zn", 0.4179, 0.4969, 0.0684], ["N", 0.8434, 0.8696, 0.6438], ["O", 0.1832, 0.2922, 0.1545], ["O", 0.6687, 0.7105, 0.1723], ["Zn", 0.9731, 0.9477, 0.6062], ["O", 0.4505, 0.802, 0.7671], ["Zn", 0.1596, 0.2191, 0.8924], ["Zn", 0.0771, 0.4337, 0.4879], ["N", 0.5832, 0.2721, 0.8192], ["O", 0.6089, 0.4486, 0.6839], ["O", 0.0338, 0.2544, 0.9987], ["Zn", 0.2349, 0.6616, 0.5047], ["N", 0.0505, 0.6862, 0.2024], ["Zn", 0.7248, 0.2405, 0.4396], ["Zn", 0.5796, 0.1835, 0.6793], ["Zn", 0.058, 0.5738, 0.3289], ["Zn", 0.5738, 0.782, 0.3874], ["Si", 0.5282, 0.1744, 0.1415], ["Zn", 0.6882, 0.1501, 0.8563], ["O", 0.2047, 0.3583, 0.9597], ["O", 0.2305, 0.0861, 0.6116], ["N", 0.754, 0.389, 0.4522], ["Zn", 0.7337, 0.0417, 0.0787], ["Zn", 0.3117, 0.9277, 0.1408], ["Zn", 0.5266, 0.9795, 0.9859], ["Zn", 0.0257, 0.6403, 0.5764], ["Zn", 0.8512, 0.1909, 0.6702], ["O", 0.9757, 0.4856, 0.5857], ["Zn", 0.5089, 0.2987, 0.9528], ["Zn", 0.2783, 0.3976, 0.4484], ["N", 0.9706, 0.1158, 0.6183], ["O", 0.6217, 0.2625, 0.1166], ["O", 0.4928, 0.6037, 0.5795], ["Si", 0.1152, 0.3425, 0.0526], ["O", 0.22, 0.8853, 0.8709], ["O", 0.5072, 0.0626, 0.4294], ["N", 0.145, 0.4278, 0.3479], ["O", 0.8202, 0.3419, 0.1209], ["O", 0.6328, 0.7137, 0.9644], ["O", 0.209, 0.0914, 0.9635], ["Zn", 0.4556, 0.3339, 0.3175], ["N", 0.3345, 0.4242, 0.7289], ["O", 0.3725, 0.9644, 0.9949], ["Zn", 0.619, 0.4008, 0.5333], ["O", 0.5166, 0.6403, 0.367], ["Zn", 0.4659, 0.9452, 0.5093], ["Zn", 0.3381, 0.5673, 0.6886], ["O", 0.4352, 0.2019, 0.0533], ["Zn", 0.3355, 0.6889, 0.1296], ["Zn", 0.959, 0.4573, 0.7539], ["O", 0.119, 0.4411, 0.7605], ["O", 0.2611, 0.5472, 0.1118], ["O", 0.4182, 0.1817, 0.649], ["Zn", 0.148, 0.0437, 0.2924], ["O", 0.5348, 0.845, 0.0931], ["O", 0.0127, 0.6733, 0.7182], ["O", 0.4352, 0.4311, 0.9366], ["O", 0.0441, 0.8701, 0.0822], ["O", 0.8806, 0.0891, 0.1468], ["Si", 0.1087, 0.8086, 0.1812], ["Zn", 0.4547, 0.1999, 0.4951], ["N", 0.6443, 0.8869, 0.2848], ["Si", 0.2134, 0.3694, 0.7019], ["O", 0.8472, 0.7641, 0.2593], ["N", 0.0412, 0.1515, 0.3345], ["N", 0.5653, 0.8308, 0.5329], ["O", 0.4867, 0.1904, 0.2613], ["Si", 0.9354, 0.6398, 0.9463], ["O", 0.4134, 0.4385, 0.2185], ["N", 0.776, 0.8893, 0.0977], ["O", 0.3015, 0.702, 0.6358], ["Si", 0.7399, 0.8179, 0.2068], ["Zn", 0.6452, 0.0274, 0.3698], ["Zn", 0.448, 0.7625, 0.6123], ["O", 0.7651, 0.1169, 0.3702], ["N", 0.2317, 0.7962, 0.1209], ["Zn", 0.7724, 0.9877, 0.6958], ["O", 0.7759, 0.1406, 0.9715], ["O", 0.5111, 0.4441, 0.4326], ["O", 0.6631, 0.447, 0.224], ["Zn", 0.1175, 0.5919, 0.0921], ["Zn", 0.1198, 0.6054, 0.8034], ["Zn", 0.1481, 0.8023, 0.978], ["Zn", 0.3811, 0.0773, 0.3182], ["Zn", 0.8504, 0.4086, 0.5598], ["Zn", 0.9214, 0.9466, 0.1084], ["O", 0.6643, 0.4339, 0.0093], ["N", 0.0955, 0.6719, 0.4486], ["O", 0.2588, 0.0375, 0.4084], ["Zn", 0.6177, 0.5958, 0.679], ["Zn", 0.0888, 0.823, 0.4265], ["O", 0.8869, 0.7512, 0.8929], ["Zn", 0.2932, 0.4675, 0.8883]]}, "structure_after_r2scan": {"lattice_angstrom": [[12.289, -0.05, 0.238], [-0.05, 12.406, -0.119], [0.238, -0.119, 12.882]], "sites_fractional": [["N", 0.905, 0.5537, 0.2766], ["O", 0.6905, 0.712, 0.7187], ["O", 0.5997, 0.2381, 0.536], ["Si", 0.6937, 0.3682, 0.1311], ["N", 0.3533, 0.0436, 0.7929], ["O", 0.2697, 0.0707, 0.1915], ["Si", 0.5421, 0.9288, 0.1934], ["O", 0.0533, 0.4475, 0.0861], ["O", 0.8437, 0.3469, 0.7011], ["Si", 0.2913, 0.9987, 0.9046], ["N", 0.8947, 0.5213, 0.8818], ["N", 0.7099, 0.1168, 0.7193], ["O", 0.2995, 0.8787, 0.5107], ["Zn", 0.7007, 0.8293, 0.604], ["O", 0.6143, 0.9347, 0.854], ["O", 0.0688, 0.6533, 0.9513], ["Zn", 0.7017, 0.3572, 0.7593], ["Zn", 0.4791, 0.9555, 0.7814], ["Zn", 0.7822, 0.7762, 0.0009], ["Zn", 0.2857, 0.179, 0.0889], ["O", 0.4237, 0.9298, 0.2488], ["Zn", 0.5353, 0.5468, 0.2389], ["Si", 0.9147, 0.6666, 0.2015], ["Zn", 0.8929, 0.2153, 0.0402], ["Zn", 0.4728, 0.3757, 0.762], ["N", 0.0787, 0.9499, 0.5082], ["O", 0.3331, 0.5631, 0.4636], ["N", 0.5751, 0.0438, 0.123], ["Zn", 0.0917, 0.1673, 0.6668], ["Si", 0.4662, 0.5648, 0.4597], ["Zn", 0.6009, 0.7689, 0.8356], ["N", 0.4789, 0.6306, 0.1211], ["Si", 0.214, 0.9808, 0.5099], ["N", 0.877, 0.6331, 0.0754], ["Zn", 0.1009, 0.291, 0.3078], ["Zn", 0.8928, 0.1289, 0.2861], ["Zn", 0.7689, 0.4778, 0.9482], ["Zn", 0.9083, 0.4743, 0.1393], ["O", 0.3507, 0.276, 0.4196], ["Zn", 0.7901, 0.4738, 0.3364], ["Zn", 0.3044, 0.7676, 0.7949], ["Zn", 0.8806, 0.7546, 0.746], ["O", 0.1019, 0.8929, 0.2795], ["Si", 0.3102, 0.1255, 0.6998], ["N", 0.2113, 0.2262, 0.7401], ["O", 0.2663, 0.6213, 0.8373], ["Zn", 0.2527, 0.4477, 0.2326], ["Si", 0.5769, 0.7139, 0.0825], ["Zn", 0.0204, 0.107, 0.4692], ["O", 0.1844, 0.3632, 0.5762], ["Zn", 0.4144, 0.4942, 0.0702], ["N", 0.8357, 0.8749, 0.6653], ["O", 0.1854, 0.2963, 0.1512], ["O", 0.6727, 0.7112, 0.1687], ["Zn", 0.9563, 0.9559, 0.608], ["O", 0.4608, 0.7982, 0.7705], ["Zn", 0.1651, 0.2183, 0.8876], ["Zn", 0.0777, 0.4373, 0.4912], ["N", 0.5798, 0.2799, 0.8202], ["O", 0.6073, 0.4436, 0.6751], ["O", 0.0404, 0.2505, 0.9975], ["Zn", 0.2428, 0.7023, 0.5082], ["N", 0.0542, 0.6894, 0.2027], ["Zn", 0.7298, 0.237, 0.4395], ["Zn", 0.5757, 0.1797, 0.6781], ["Zn", 0.0593, 0.5803, 0.333], ["Zn", 0.5794, 0.7846, 0.3885], ["Si", 0.5292, 0.1736, 0.1456], ["Zn", 0.6893, 0.1714, 0.8617], ["O", 0.2131, 0.3567, 0.958], ["O", 0.2348, 0.0595, 0.6147], ["N", 0.758, 0.3874, 0.4514], ["Zn", 0.7348, 0.0478, 0.0798], ["Zn", 0.3142, 0.9334, 0.1311], ["Zn", 0.5419, 0.972, 0.9855], ["Zn", 0.0311, 0.6471, 0.5789], ["Zn", 0.8395, 0.184, 0.6683], ["O", 0.9743, 0.492, 0.5886], ["Zn", 0.5187, 0.3172, 0.9586], ["Zn", 0.2805, 0.4075, 0.4519], ["N", 0.9658, 0.1214, 0.6107], ["O", 0.6368, 0.2509, 0.143], ["O", 0.5025, 0.604, 0.5761], ["Si", 0.1203, 0.3416, 0.0506], ["O", 0.2239, 0.8847, 0.8743], ["O", 0.4938, 0.0551, 0.4295], ["N", 0.1465, 0.4325, 0.3525], ["O", 0.8246, 0.3455, 0.1184], ["O", 0.6372, 0.7068, 0.9671], ["O", 0.2208, 0.0958, 0.9616], ["Zn", 0.4502, 0.3323, 0.317], ["N", 0.3336, 0.4237, 0.726], ["O", 0.3837, 0.9645, 0.9859], ["Zn", 0.6142, 0.3964, 0.5277], ["O", 0.5204, 0.6423, 0.3686], ["Zn", 0.4477, 0.9304, 0.499], ["Zn", 0.3353, 0.5671, 0.682], ["O", 0.4469, 0.2147, 0.0575], ["Zn", 0.3371, 0.6899, 0.1329], ["Zn", 0.9541, 0.4563, 0.7535], ["O", 0.1146, 0.4337, 0.7627], ["O", 0.2613, 0.5468, 0.1173], ["O", 0.4186, 0.1743, 0.6432], ["Zn", 0.1439, 0.0505, 0.2853], ["O", 0.5366, 0.8421, 0.093], ["O", 0.0135, 0.6711, 0.7197], ["O", 0.4368, 0.4447, 0.9334], ["O", 0.0475, 0.8719, 0.0823], ["O", 0.8798, 0.0968, 0.1433], ["Si", 0.1112, 0.8129, 0.178], ["Zn", 0.4524, 0.1985, 0.4938], ["N", 0.6397, 0.8884, 0.2815], ["Si", 0.212, 0.3649, 0.6995], ["O", 0.8468, 0.7713, 0.2579], ["N", 0.0351, 0.1567, 0.3318], ["N", 0.5684, 0.8373, 0.5319], ["O", 0.4772, 0.1856, 0.2613], ["Si", 0.9328, 0.6341, 0.9507], ["O", 0.4137, 0.4345, 0.2178], ["N", 0.7786, 0.8941, 0.0987], ["O", 0.3086, 0.7087, 0.643], ["Si", 0.7403, 0.8217, 0.2043], ["Zn", 0.637, 0.0253, 0.3732], ["Zn", 0.4635, 0.7578, 0.6195], ["O", 0.7645, 0.1081, 0.373], ["N", 0.2361, 0.7987, 0.1149], ["Zn", 0.7458, 0.9748, 0.7446], ["O", 0.7774, 0.1426, 0.9688], ["O", 0.5096, 0.4445, 0.4306], ["O", 0.6659, 0.4501, 0.2281], ["Zn", 0.1185, 0.5929, 0.0894], ["Zn", 0.1174, 0.602, 0.8028], ["Zn", 0.1517, 0.7975, 0.9784], ["Zn", 0.3739, 0.0747, 0.3177], ["Zn", 0.8508, 0.4083, 0.559], ["Zn", 0.9259, 0.9536, 0.1082], ["O", 0.6535, 0.4154, 0.0207], ["N", 0.0997, 0.6791, 0.4508], ["O", 0.246, 0.051, 0.4082], ["Zn", 0.6259, 0.5896, 0.6719], ["Zn", 0.0766, 0.8258, 0.4157], ["O", 0.8875, 0.7446, 0.8951], ["Zn", 0.2943, 0.4708, 0.8827]]}, "run_times": ["r²SCAN and HSE06 on the channel's crystal in our DFT code (4 atoms): 11 s on 16 vCPUs (Intel Xeon).", "melt, quench and vibrations of the glass with PET-MAD, 6 runs (143 atoms): 1,059 to 3,430 s each on 4 vCPUs (AMD EPYC, Intel Xeon).", "r²SCAN relaxation of the glass in our DFT code, 6 runs (143 atoms): 361 to 1,495 s each on 16 vCPUs (Intel Xeon).", "levels of the glass in our DFT code, once with HSE06 and twice with dielectric-dependent PBE0, 6 runs (143 atoms): 1,026 to 1,611 s each on 16 vCPUs (Intel Xeon).", "melt and quench of the insulator on the channel with PET-MAD, 10 runs (329 atoms): 772 to 2,306 s each on 16 vCPUs (AMD EPYC, Intel Xeon).", "r²SCAN relaxation of the stack in our DFT code, 10 runs (419 atoms): 436 to 1,204 s each on 16 vCPUs (Intel Xeon)."]}